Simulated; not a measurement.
{"formula": "Ca2Ga2GeO7", "space_group": "P2_1", "property": "Raman spectrum", "method": {"name": "harmonic modes at Γ, from force constants, Born charges and Raman tensors by perturbation theory in r²SCAN, with Placzek's formula for a powder's areas at 532 nm and 300 K, off resonance", "program": "The DFT code, with our own scripts for the modes, their symmetries and their areas", "known_error": "In our tests on 40 insulators, half of 110 measured Raman lines were met within 1.4%, and nine in ten within 7%; the line of largest area was the one that is measured strongest in 8 of 10 crystals (whose spectra we took from memory), and no efficiency was set against a measured one."}, "notes": ["Strongest means of largest area. Widths aren't calculated, and a narrow line may stand taller.", "Only a few kinds of bond are examined in naming a mode's motion, so it may also stretch others.", "Stability away from Γ wasn't calculated.", "The remaining notes are on the crystal's structure and ground state.", "The gap in r²SCAN is typically 20 to 30% too narrow, by our tests."], "caution": "Some of these results are doubtful; see the notes after them.", "structure": {"cell": {"a": 5.183, "b": 7.878, "c": 7.905, "beta": 91.38}, "sites": [["Ca", "2a", 0.004, 0, 0.3942], ["Ca", "2a", 0.0259, 0.317, 0.0704], ["Ga", "2a", 0.4695, 0.5233, 0.8966], ["Ga", "2a", 0.497, 0.6673, 0.2558], ["Ge", "2a", 0.4519, 0.812, 0.6072], ["O", "2a", 0.1869, 0.024, 0.1109], ["O", "2a", 0.2168, 0.3074, 0.3912], ["O", "2a", 0.2901, 0.3332, 0.8206], ["O", "2a", 0.2979, 0.5661, 0.0931], ["O", "2a", 0.2815, 0.7479, 0.4204], ["O", "2a", 0.2994, 0.0097, 0.6331], ["O", "2a", 0.3025, 0.6859, 0.7609]], "relaxed_in": "r²SCAN", "starting_structure": "a calculated one from the Materials Project"}, "values": {"lines_allowed_by_symmetry": 69, "strongest_line_cm-1": 585, "strongest_line_percent_of_area": 15, "strongest_line_efficiency_1e-9_per_cm_per_sr": 40, "total_efficiency_1e-9_per_cm_per_sr": 260, "lines": [{"frequency_cm-1": 28, "symmetry": "B", "area_percent_of_strongest": null, "kinetic_energy_and_motion": "O 53%, Ca 42%"}, {"frequency_cm-1": 67, "symmetry": "A", "area_percent_of_strongest": 7, "kinetic_energy_and_motion": "Ca 61%, Ga 20%, O 18%"}, {"frequency_cm-1": 74, "symmetry": "A", "area_percent_of_strongest": 8, "kinetic_energy_and_motion": "O 45%, Ga 28%, Ca 20%"}, {"frequency_cm-1": 81, "symmetry": "B", "area_percent_of_strongest": 2, "kinetic_energy_and_motion": "O 45%, Ca 28%, Ga 19%"}, {"frequency_cm-1": 108, "symmetry": "A", "area_percent_of_strongest": 4, "kinetic_energy_and_motion": "Ga 34%, O 24%, Ge 22%"}, {"frequency_cm-1": 110, "symmetry": "B", "area_percent_of_strongest": 7, "kinetic_energy_and_motion": "Ga 41%, Ge 30%, O 25%"}, {"frequency_cm-1": 123, "symmetry": "A", "area_percent_of_strongest": 8, "kinetic_energy_and_motion": "Ca 66%, O 16%"}, {"frequency_cm-1": 138, "symmetry": "B", "area_percent_of_strongest": 14, "kinetic_energy_and_motion": "Ca 61%, O 19%, Ga 16%"}, {"frequency_cm-1": 139, "symmetry": "A", "area_percent_of_strongest": 1, "kinetic_energy_and_motion": "O 30%, Ga 25%, Ge 25%"}, {"frequency_cm-1": 140, "symmetry": "A", "area_percent_of_strongest": 17, "kinetic_energy_and_motion": "Ca 39%, O 27%, Ga 26%"}, {"frequency_cm-1": 147, "symmetry": "A", "area_percent_of_strongest": 9, "kinetic_energy_and_motion": "O 33%, Ca 33%, Ga 22%"}, {"frequency_cm-1": 150, "symmetry": "B", "area_percent_of_strongest": 7, "kinetic_energy_and_motion": "Ca 46%, O 33%, Ga 20%"}, {"frequency_cm-1": 155, "symmetry": "A", "area_percent_of_strongest": 3, "kinetic_energy_and_motion": "O 33%, Ga 24%, Ca 23%"}, {"frequency_cm-1": 163, "symmetry": "B", "area_percent_of_strongest": 2, "kinetic_energy_and_motion": "Ga 44%, Ca 40%"}, {"frequency_cm-1": 165, "symmetry": "A", "area_percent_of_strongest": 5, "kinetic_energy_and_motion": "O 36%, Ca 28%, Ga 19%"}, {"frequency_cm-1": 167, "symmetry": "B", "area_percent_of_strongest": 3, "kinetic_energy_and_motion": "O 37%, Ga 22%, Ca 21%"}, {"frequency_cm-1": 175, "symmetry": "A", "area_percent_of_strongest": 2, "kinetic_energy_and_motion": "Ca 59%, Ga 22%"}, {"frequency_cm-1": 178, "symmetry": "B", "area_percent_of_strongest": "<1", "kinetic_energy_and_motion": "Ga 28%, Ca 26%, O 24%"}, {"frequency_cm-1": 186, "symmetry": "A", "area_percent_of_strongest": 6, "kinetic_energy_and_motion": "Ga 47%, O 36%"}, {"frequency_cm-1": 197, "symmetry": "B", "area_percent_of_strongest": 16, "kinetic_energy_and_motion": "O 55%, Ga 25%"}, {"frequency_cm-1": 209, "symmetry": "A", "area_percent_of_strongest": 29, "kinetic_energy_and_motion": "O 59%, Ca 29%"}, {"frequency_cm-1": 213, "symmetry": "B", "area_percent_of_strongest": 2, "kinetic_energy_and_motion": "O 51%, Ca 24%, Ga 21%"}, {"frequency_cm-1": 215, "symmetry": "A", "area_percent_of_strongest": 3, "kinetic_energy_and_motion": "O 45%, Ga 37%"}, {"frequency_cm-1": 220, "symmetry": "B", "area_percent_of_strongest": 2, "kinetic_energy_and_motion": "O 58%, Ga 19%"}, {"frequency_cm-1": 222, "symmetry": "B", "area_percent_of_strongest": 8, "kinetic_energy_and_motion": "O 47%, Ga 29%, Ca 20%"}, {"frequency_cm-1": 232, "symmetry": "B", "area_percent_of_strongest": 2, "kinetic_energy_and_motion": "Ca 38%, Ga 29%, O 26%"}, {"frequency_cm-1": 234, "symmetry": "A", "area_percent_of_strongest": 8, "kinetic_energy_and_motion": "O 53%, Ca 38%"}, {"frequency_cm-1": 237, "symmetry": "A", "area_percent_of_strongest": 6, "kinetic_energy_and_motion": "O 63%, Ga 19%"}, {"frequency_cm-1": 244, "symmetry": "A", "area_percent_of_strongest": 3, "kinetic_energy_and_motion": "O 62%, Ga 23%"}, {"frequency_cm-1": 245, "symmetry": "B", "area_percent_of_strongest": 2, "kinetic_energy_and_motion": "O 37%, Ga 31%, Ca 19%"}, {"frequency_cm-1": 246, "symmetry": "B", "area_percent_of_strongest": 5, "kinetic_energy_and_motion": "O 51%, Ca 38%"}, {"frequency_cm-1": 249, "symmetry": "A", "area_percent_of_strongest": 7, "kinetic_energy_and_motion": "O 54%, Ca 39%"}, {"frequency_cm-1": 258, "symmetry": "A", "area_percent_of_strongest": 4, "kinetic_energy_and_motion": "O 47%, Ca 33%, Ga 17%"}, {"frequency_cm-1": 259, "symmetry": "B", "area_percent_of_strongest": 3, "kinetic_energy_and_motion": "Ca 61%, O 28%"}, {"frequency_cm-1": 283, "symmetry": "A", "area_percent_of_strongest": 5, "kinetic_energy_and_motion": "O 71%"}, {"frequency_cm-1": 284, "symmetry": "B", "area_percent_of_strongest": 4, "kinetic_energy_and_motion": "O 63%"}, {"frequency_cm-1": 296, "symmetry": "B", "area_percent_of_strongest": "<1", "kinetic_energy_and_motion": "O 59%, Ca 29%"}, {"frequency_cm-1": 310, "symmetry": "A", "area_percent_of_strongest": 2, "kinetic_energy_and_motion": "O 77%"}, {"frequency_cm-1": 316, "symmetry": "B", "area_percent_of_strongest": 1, "kinetic_energy_and_motion": "O 70%, Ga 20%"}, {"frequency_cm-1": 317, "symmetry": "A", "area_percent_of_strongest": 1, "kinetic_energy_and_motion": "O 62%, Ga 24%"}, {"frequency_cm-1": 319, "symmetry": "B", "area_percent_of_strongest": 1, "kinetic_energy_and_motion": "O 67%"}, {"frequency_cm-1": 347, "symmetry": "A", "area_percent_of_strongest": 3, "kinetic_energy_and_motion": "O 64%, Ge 20%"}, {"frequency_cm-1": 402, "symmetry": "B", "area_percent_of_strongest": 1, "kinetic_energy_and_motion": "O 81%"}, {"frequency_cm-1": 404, "symmetry": "A", "area_percent_of_strongest": 1, "kinetic_energy_and_motion": "O 81%"}, {"frequency_cm-1": 420, "symmetry": "B", "area_percent_of_strongest": "<1", "kinetic_energy_and_motion": "O 81%"}, {"frequency_cm-1": 498, "symmetry": "A", "area_percent_of_strongest": 3, "kinetic_energy_and_motion": "O 81%"}, {"frequency_cm-1": 507, "symmetry": "B", "area_percent_of_strongest": 1, "kinetic_energy_and_motion": "O 77%"}, {"frequency_cm-1": 520, "symmetry": "B", "area_percent_of_strongest": 4, "kinetic_energy_and_motion": "O 86%; stretches Ga–O"}, {"frequency_cm-1": 522, "symmetry": "A", "area_percent_of_strongest": 16, "kinetic_energy_and_motion": "O 76%, Ga 23%; stretches Ga–O"}, {"frequency_cm-1": 540, "symmetry": "A", "area_percent_of_strongest": 94, "kinetic_energy_and_motion": "O 80%, Ga 18%; stretches Ga–O"}, {"frequency_cm-1": 542, "symmetry": "A", "area_percent_of_strongest": 9, "kinetic_energy_and_motion": "O 77%, Ga 17%; stretches Ga–O"}, {"frequency_cm-1": 543, "symmetry": "B", "area_percent_of_strongest": 4, "kinetic_energy_and_motion": "O 77%, Ga 22%; stretches Ga–O"}, {"frequency_cm-1": 552, "symmetry": "B", "area_percent_of_strongest": 1, "kinetic_energy_and_motion": "O 81%"}, {"frequency_cm-1": 585, "symmetry": "A", "area_percent_of_strongest": 100, "kinetic_energy_and_motion": "O 84%"}, {"frequency_cm-1": 590, "symmetry": "B", "area_percent_of_strongest": 2, "kinetic_energy_and_motion": "O 78%"}, {"frequency_cm-1": 676, "symmetry": "A", "area_percent_of_strongest": 3, "kinetic_energy_and_motion": "O 87%; stretches Ga–O"}, {"frequency_cm-1": 679, "symmetry": "B", "area_percent_of_strongest": 4, "kinetic_energy_and_motion": "O 89%; stretches Ga–O"}, {"frequency_cm-1": 693, "symmetry": "B", "area_percent_of_strongest": 4, "kinetic_energy_and_motion": "O 88%; stretches Ga–O"}, {"frequency_cm-1": 693, "symmetry": "A", "area_percent_of_strongest": 40, "kinetic_energy_and_motion": "O 90%; stretches Ga–O"}, {"frequency_cm-1": 714, "symmetry": "A", "area_percent_of_strongest": 17, "kinetic_energy_and_motion": "O 88%; stretches Ga–O and Ge–O"}, {"frequency_cm-1": 718, "symmetry": "B", "area_percent_of_strongest": 2, "kinetic_energy_and_motion": "O 88%; stretches Ga–O"}, {"frequency_cm-1": 730, "symmetry": "A", "area_percent_of_strongest": 3, "kinetic_energy_and_motion": "O 89%; stretches Ga–O and Ge–O"}, {"frequency_cm-1": 776, "symmetry": "A", "area_percent_of_strongest": 84, "kinetic_energy_and_motion": "O 88%; stretches Ge–O"}, {"frequency_cm-1": 776, "symmetry": "B", "area_percent_of_strongest": 9, "kinetic_energy_and_motion": "O 87%; stretches Ge–O"}, {"frequency_cm-1": 789, "symmetry": "B", "area_percent_of_strongest": 2, "kinetic_energy_and_motion": "O 89%; stretches Ga–O and Ge–O"}, {"frequency_cm-1": 799, "symmetry": "B", "area_percent_of_strongest": 1, "kinetic_energy_and_motion": "O 89%; stretches Ge–O and Ga–O"}, {"frequency_cm-1": 809, "symmetry": "A", "area_percent_of_strongest": 4, "kinetic_energy_and_motion": "O 92%; stretches Ga–O and Ge–O"}, {"frequency_cm-1": 839, "symmetry": "B", "area_percent_of_strongest": 3, "kinetic_energy_and_motion": "O 92%; stretches Ge–O and Ga–O"}, {"frequency_cm-1": 840, "symmetry": "A", "area_percent_of_strongest": 11, "kinetic_energy_and_motion": "O 92%; stretches Ge–O and Ga–O"}], "optical_modes_by_where_symmetry_allows_them": {"Raman and infrared": "35A + 34B"}, "mean_electronic_permittivity": 3.15}, "ground_state": {"method": "r²SCAN", "program": "dft", "energy_above_hull_meV_per_atom": 23, "magnetic_order": "none"}, "notes_on_the_results": {"notes": ["Its lines under 50 cm⁻¹ aren't counted among the strongest, in the shares or in the efficiencies. They lie close to the laser's own line, and their areas go nearly as the inverse square of an unsure frequency. As calculated, and in percent of the strongest line above 50 cm⁻¹, the area is 12 at 28 cm⁻¹.", "The line at 540 cm⁻¹ is 94% as strong as the strongest, so a small error could make them change places.", "In the vibration at 585 cm⁻¹, with the largest move of an atom taken as 0.1 Å, the first-order changes of length include −0.01 to +0.06 Å for Ge–O (1.72 to 1.78 Å long, and changing most at 1.76), −0.01 to +0.08 Å for Ga–O (1.78 to 1.87 Å long, and changing most at 1.84) and −0.09 to 0.00 Å for Ca–O (2.40 to 2.88 Å long, and changing most at 2.40).", "For the three strongest lines above 50 cm⁻¹, the sites with at least 15% of the kinetic energy are: O6 (55%) and O5 (26%) in the A line at 585 cm⁻¹; O4 (46%) and O5 (16%) in the A line at 540 cm⁻¹; O2 (79%) in the A line at 776 cm⁻¹. An element's sites are numbered in the structure's order.", "Polar modes are given at their transverse frequencies, with only the Raman area that is scattered within about 15 cm⁻¹ of those. Their longitudinal and oblique waves scatter at other frequencies, up to 849 cm⁻¹, and are left out of the lines, the total and the shares."]}, "run_times": {"this_property": ["r²SCAN DFPT Γ-point phonons, permittivity and Born charges with their ground state (24 atoms, 36 k-points, further k-points of its own for the field's response): 7 s on one H100 GPU.", "r²SCAN DFPT Raman tensors and χ⁽²⁾ with their ground state (24 atoms, 12 k-points, 45-point k-mesh for the density and further k-points of its own for the field's response): 3.6 min on 16 vCPUs (Intel Xeon).", "Together these used 57 vCPU-minutes and 7 s of an H100."]}}